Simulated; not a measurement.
{"formula": "CeTh5S6", "space_group": "C2/m", "property": "magnetic ground state among collinear orders", "method": {"name": "r²SCAN", "program": "dft", "known_error": "On compounds of Ce, Yb and the actinides in our tests, it told rightly whether a magnet has a net moment or is an antiferromagnet in 29 of 41, and gave moments to 30 of 43 that have no magnetic order. Its competing phases and elements may have used any of our builds. Put on one zero, their energies agreed within 0.13 meV per atom in nine of ten, but about one magnetic run in fifty ended in another state."}, "notes": ["The moments are spins alone, and a site's is that within a sphere whose radius is about 0.4 of its atom's shortest bond.", "The values with spin–orbit coupling rest on a further run, with no atom moved and the spins started along c. All the others leave it out. A small change in Ce's spin doesn't show that the coupling matters little.", "The polarisation is averaged over about 0.1 eV.", "r²SCAN leaves the 4f electron of trivalent Ce at the Fermi level, which can make an insulator a metal. A partly filled 4f shell has several states in r²SCAN, and a calculation can end in one that is up to 0.1 eV per atom above the lowest.", "r²SCAN can give a metal moments that are too large, or that the real one lacks, and can choose the wrong order.", "The moment on Ce is the spin alone, without the orbital moment, which opposes the spin and is usually larger."], "caution": "Some of these results are doubtful; see the notes after them.", "structure": {"cell": {"a": 7.002, "b": 12.169, "c": 7.028, "beta": 109.54}, "sites": [["Ce", "2a", 0, 0, 0], ["Th", "2d", 0, 0.5, 0.5], ["Th", "4g", 0, 0.3335, 0], ["Th", "4h", 0, 0.1658, 0.5], ["S", "4i", 0.2507, 0, 0.7508], ["S", "8j", 0.2506, 0.1671, 0.2503]], "relaxed_in": "r²SCAN", "starting_structure": "a calculated one from the Alexandria database"}, "values": {"magnetic_order": "ferromagnetic", "kind_of_order_is_decided_in_this_method": false, "net_moment_μB_per_formula_unit": 0.93, "magnetisation_T": 0.038, "site_moments_μB": {"Ce": 0.92}, "spin_polarisation_at_fermi_level_percent": 10, "with_spin_orbit": {"sizes_of_spin_moments_μB": {"Ce": 0.89}, "net_spin_moment_μB_per_formula_unit": 0.95}, "without_it_on_the_same_k_points": {"sizes_of_spin_moments_μB": {"Ce": 0.94}, "net_spin_moment_μB_per_formula_unit": 0.99}, "list_of_orders": [{"order": "spins opposed in all of the Ce–Ce pairs at 6.95 Å and none at 7.05 Å", "energy_meV_per_magnetic_atom": -35}, {"order": "spins opposed in none of the Ce–Ce pairs at 6.95 Å and half at 7.05 Å", "energy_meV_per_magnetic_atom": -28}, {"order": "spins opposed in all of the Ce–Ce pairs at 6.95 Å and half at 7.05 Å", "energy_meV_per_magnetic_atom": -2.7}, {"order": "parallel spins", "energy_meV_per_magnetic_atom": 0}]}, "ground_state": {"method": "r²SCAN", "program": "dft", "energy_above_hull_meV_per_atom": 3}, "notes_on_the_results": {"notes": ["By their coarse meshes of k-points, the list's energies can be several meV off.", "The magnetic order is undecided, since the lowest states are too close to rank with confidence. One of them has opposed spins and no net moment, and the values are for another.", "This is the lowest state found from seven collinear starts. The list's distances and energies, per Ce, are from rougher runs with fewer k-points, on the structure relaxed from parallel spins. With the two compared states relaxed and with the full k-points, the best other state lies 0.2 meV per Ce higher. The list leaves out further states, from +1.3 up.", "The rougher runs and the final ones disagree by far more than their k-points explain, so they probably reached different fillings of the orbitals. So the differences from parallel spins in the list aren't couplings of the spins, and the order is in doubt."]}}